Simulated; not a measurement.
{"formula": "MnPtF6", "space_group": "R-3", "property": "quasiparticle band gap", "method": {"name": "G₀W₀ from r²SCAN, without phonons or spin–orbit coupling, but for the values that name the coupling", "program": "VASP 6.6.1", "known_error": "In our tests on 16 magnetic insulators of 3d metals, G₀W₀ from r²SCAN missed the measured gap, mostly an optical one, by 0.35 eV on average and by 1.1 at worst, and was usually too narrow."}, "notes": ["The d orbitals of Mn are filled as in the ground state, but neither r²SCAN nor G₀W₀ has a U.", "Whether the gap is direct is judged in the zone of the magnetic cell, which is twice as large as the crystal's primitive cell and folds its bands.", "Excitations within a partly filled d shell can absorb light far below this gap.", "VASP gives the quasiparticle levels, in the ground state's magnetic order, and our own scripts extrapolate them in k-points and basis and interpolate them between k-points.", "The remaining notes are on the crystal's structure and ground state.", "r²SCAN+U can choose the wrong magnetic order, or give one to a crystal that really has none."], "caution": "Some of these results are doubtful; see the notes after them.", "structure": {"cell": {"a": 5.083, "c": 14.201}, "sites": [["Mn", "3a", 0, 0, 0], ["Pt", "3b", 0, 0, 0.5], ["F", "18f", 0.0152, 0.3641, 0.2472]], "relaxed_in": "r²SCAN+U (U = 1.7 eV on Mn)", "starting_structure": "a measured one from the Crystallography Open Database"}, "values": {"band_gap_eV": 3.61, "gap_type": "direct, or nearly so", "least_direct_gap_eV": 3.61, "numerical_error_eV": 0.19, "band_gap_with_spin_orbit_eV": 3.57, "band_gap_in_r²SCAN_eV": 1.79, "quasiparticle_weight_at_valence_top": 0.62, "quasiparticle_weight_at_conduction_bottom": 0.7}, "ground_state": {"method": "r²SCAN+U", "program": "our DFT code", "energy_above_hull_meV_per_atom": 0, "band_gap_eV": 2.27, "band_gap_with_spin_orbit_eV": 2.27, "magnetic_order": "antiferromagnetic"}, "notes_on_the_results": {"notes": ["Other k-points, in another valley or along a flat band, lie so near an edge in energy that whether the gap is direct is too close to tell.", "By their charge within the atoms' spheres, the states at the top are 72% Mn d and 18% F p, and those at the bottom 57% Pt d and 27% F p. In these runs r²SCAN's own gap is 1.79 eV, and these two states lie 1.83 eV apart in it. The electrons' permittivity ε∞, in the RPA on r²SCAN's orbitals, is 3.7 on the finest mesh, and 3.9 on the one before. The quasiparticles' weights Z are 0.62 at the top and 0.70 at the bottom.", "Convergence: meshes of 8 and 12 k-points, with the screening and the empty bands cut off at 100 eV, put the two edge states 3.74 eV apart. Extrapolating the mesh changes that by +0.04 eV, and extrapolating the basis by −0.16 eV. These steps are numerical, and only their sum is G₀W₀'s gap. The basis's effect was found on a coarse mesh, in the chemical cell with parallel spins, with cutoffs of up to 400 eV, and carried to these states by a fit on their orbitals. The gap's numerical error is about ±0.19 eV, mostly from the basis.", "With spin–orbit coupling and the spins along c, the gap is 3.57 eV. The shifts are those of like states in self-consistent r²SCAN+U, at the edges' k-points and others near them in energy. That run has a U of 4 eV, starts from the collinear filling of the d orbitals, and tries no other."]}, "run_times": {"this_property": ["Our DFT code, r²SCAN+U single point with band energies (16 atoms, 256 k-points, bands at 4 k-points, spin-polarised): 36 s on 16 vCPUs (AMD EPYC)."]}}